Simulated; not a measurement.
{"formula": "Tm5Ir4Si10", "space_group": "P4/mbm", "property": "orbital make-up of the electronic states", "method": {"name": "r²SCAN, with Löwdin's projections of the states", "program": "our DFT code", "known_error": "In our tests on 61 crystals, our DFT code and VASP agreed within 0.05 eV on a centre and 1 point on a share nine times in ten, but another choice of orbitals often changes a share by 10 to 60% of itself, and typically moves a centre by 0.1 eV, or by 0.3 for an early metal's d and 0.7 for a metal's p."}, "notes": ["Our DFT code projects the states on free atoms' orbitals, made orthogonal by Löwdin's method, and our own script averages over energy, so counts and shares are approximate.", "A shell's centre is the mean energy of the middle 80% of its filled states, over all its element's atoms, and its marks are the means around their 10% and 90% points. Its count includes its share of the bonds, so a formally empty shell has one too.", "Energies are from the Fermi level, and states are counted down to −12 eV, or −17 for Tm 5d and Si 3p. A shell may have gaps between its marks, so its centre is a mean and needn't be a level. Weight in a distant band can pull a mark far out, and the centre too.", "Densities of states are of both spins, and are converged to about 5%, except beside narrow peaks and in dips. Those at the Fermi level are averaged over about 0.1 eV, so beside a steep edge they take in its tail.", "The rest of the states lies in shells that aren't named, such as most elements' outer s, or in no orbital, as between the atoms. Most metals' empty p shells aren't projected on, so their neighbours' counts and shares take in part of that weight.", "The d shell of Tm is wide enough to take in part of the neighbours' states, so its weight in the filled states and at the Fermi level can be too high.", "These states are calculated without spin–orbit coupling, which would split Ir 5d.", "The remaining notes are on the crystal's structure and ground state.", "Tm is calculated as trivalent, with its 4f electrons held in the core, so their moment and levels are left out. Its PAW file is pslibrary's, regenerated with an added f projector that was set by agreement with VASP.", "The ground state's values with spin–orbit coupling are our DFT code's without it, plus the changes that VASP finds in r²SCAN, since our DFT code can't add it with our PAW files that hold 4f electrons in the core."], "values": {"filled_shells": {"Tm 5d": {"electrons_per_atom": 2.2, "centre_eV": -3.21, "lower_mark_eV": -8.6, "upper_mark_eV": -0.5}, "Ir 5d": {"electrons_per_atom": 8.1, "centre_eV": -3.71, "lower_mark_eV": -6.0, "upper_mark_eV": -1.4}, "Si 3p": {"electrons_per_atom": 2.8, "centre_eV": -3.69, "lower_mark_eV": -7.5, "upper_mark_eV": -0.9}}, "states_at_the_fermi_level_per_eV_per_atom": 0.34, "mean_states_per_eV_per_atom_in_ranges_from_the_fermi_level": {"−1.5 to 0 eV": 0.46, "−0.3 to 0 eV": 0.38, "0 to 0.3 eV": 0.34, "0 to 1.5 eV": 0.25}, "shares_at_the_fermi_level_percent": {"Si 3p": 34, "Tm 5d": 34, "Ir 5d": 19, "the rest": 12}, "states_at_the_fermi_level_per_eV_per_atom_of_its_element": {"Tm 5d": 0.45, "Ir 5d": 0.32, "Si 3p": 0.23}}, "structure": {"cell": {"a": 12.52, "c": 4.206}, "sites": [["Tm", "2a", 0, 0, 0], ["Tm", "4h", 0.115, 0.615, 0.5], ["Tm", "4h", 0.3256, 0.8256, 0.5], ["Ir", "8i", 0.0198, 0.2449, 0], ["Si", "4g", 0.4337, 0.9337, 0], ["Si", "8i", 0.1645, 0.7987, 0], ["Si", "8j", 0.0033, 0.1557, 0.5]], "relaxed_in": "r²SCAN", "starting_structure": "a calculated one from the Materials Project"}, "ground_state": {"method": "r²SCAN", "program": "our DFT code", "energy_above_hull_meV_per_atom": 6, "magnetic_order_without_4f_moments": "none"}, "notes_on_the_results": {"notes": ["Within 1.5 eV of the Fermi level the density of states, per eV and atom and averaged over about 0.1 eV, is highest (0.68) at the lower end of that range. Within 1.5 eV of the Fermi level it is lowest (0.14) at +0.90 eV."]}, "run_times": {"this_property": ["Our DFT code, r²SCAN single point with density of states (38 atoms, 81 k-points, 576-point k-mesh for the density of states): 2.2 min on 16 vCPUs (AMD EPYC)."]}}